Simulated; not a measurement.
{"formula": "C7H9N2NaO6", "space_group": "P-1", "property": "Seebeck coefficient against doping and temperature", "of": {"carriers": "electrons"}, "method": {"name": "Boltzmann equation at a constant relaxation time, on HSE06's bands with spin–orbit coupling, as our own script fitted them to its levels and r²SCAN's", "program": "The DFT code and BoltzTraP2 26.3.1", "known_error": "In our only tests with gaps over 1 eV in r²SCAN, on three oxides and TiCoSb, whose gaps reach 2.2 eV, it fell short of all 14 measured coefficients, typically by a third. Our checks add no k-points between the lines that a note describes, so a value can occasionally be off by several times what they show, above all where many bands cross near an edge, as in a supercell."}, "notes": ["Each mass is that of one parabolic band with as many electrons and the same conductivity or Seebeck coefficient.", "While one sign of carrier conducts, the coefficient depends on how the relaxation time changes with energy, and not on its length. The second set of values has scattering in proportion to the density of states, which in doped crystals missed measurements by more, nearly always falling short, and sometimes had the wrong sign.", "Doping only moves the Fermi level in the static crystal's bands, which is crude at 10²¹ per cm³. Phonon drag and polarons are left out, and whether the crystal can be so doped or so heated isn't calculated.", "The remaining notes are on the crystal's structure and ground state.", "The gap in r²SCAN+rVV10 is typically 20 to 30% too narrow, by our tests."], "caution": "Some of these results are doubtful; see the notes after them.", "values": {"net_doping_per_cm3": [1e+18, 1e+19, 1e+20, 1e+21], "seebeck_coefficient_microvolt_per_K": {"300 K": [-754, -555, -355, -142], "600 K": [-788, -590, -391, -191], "900 K": [-819, -621, -422, -224]}, "seebeck_coefficient_with_scattering_by_density_of_states_microvolt_per_K": {"300 K": [-785, -586, -386, -174], "600 K": [-845, -647, -448, -253], "900 K": [-869, -671, -472, -271]}, "seebeck_coefficient_by_axis_microvolt_per_K": {"best conducting": {"300 K": [-756, -557, -358, -144], "600 K": [-795, -596, -398, -199], "900 K": [-826, -628, -430, -232]}, "second": {"300 K": [-745, -546, -346, -133], "600 K": [-752, -553, -353, -143], "900 K": [-768, -569, -370, -165]}, "third": {"300 K": [null, null, null, null], "600 K": [null, null, null, null], "900 K": [null, null, null, null]}}, "conductivity_over_relaxation_time_1e18_per_ohm_m_s": {"300 K": [0.00064, 0.0064, 0.064, 0.58], "600 K": [0.00048, 0.0048, 0.048, 0.44], "900 K": [0.00045, 0.0045, 0.045, 0.44]}, "conductivity_over_relaxation_time_by_axis_1e18_per_ohm_m_s": {"best conducting": {"300 K": [0.0016, 0.016, 0.16, 1.4], "600 K": [0.0012, 0.012, 0.12, 1.1], "900 K": [0.0012, 0.012, 0.12, 1.2]}, "second": {"300 K": [0.00034, 0.0034, 0.034, 0.3], "600 K": [0.00022, 0.0022, 0.022, 0.19], "900 K": [0.00017, 0.0016, 0.016, 0.14]}, "third": {"300 K": [null, null, null, null], "600 K": [null, null, null, null], "900 K": [null, null, null, null]}}, "fermi_level_above_the_conduction_band_bottom_eV": {"300 K": [-0.2, -0.14, -0.08, -0.01], "600 K": [-0.41, -0.29, -0.17, -0.04], "900 K": [-0.63, -0.45, -0.27, -0.08]}, "conductivity_mass_in_electron_masses": {"300 K": [44, 44, 44, 49], "600 K": [59, 59, 59, 64], "900 K": [63, 63, 63, 65]}, "seebeck_mass_in_electron_masses": {"300 K": [7.5, 7.5, 7.3, 5.6], "600 K": [4.9, 4.9, 4.8, 4.4], "900 K": [4.2, 4.2, 4.1, 3.9]}, "highest_power_factor_over_relaxation_time_1e10_W_per_m_K2_s": {"300 K": 1.4, "600 K": 1.6, "900 K": 2.2}, "doping_at_that_power_factor_per_cm3": {"300 K": 5e+20, "600 K": 1e+21, "900 K": 1e+21}, "seebeck_coefficient_at_that_power_factor_microvolt_per_K": {"300 K": -206, "600 K": -191, "900 K": -224}, "gap_of_these_bands_eV": 2.17}, "structure": {"cell": {"a": 6.45, "b": 6.84, "c": 11.637, "alpha": 74.85, "beta": 85.62, "gamma": 66.86}, "sites": [["Na", "2i", 0.2262, 0.0805, 0.4406], ["C", "2i", 0.2091, 0.2002, 0.9507], ["C", "2i", 0.2291, 0.0363, 0.053], ["C", "2i", 0.2475, 0.1495, 0.8397], ["C", "2i", 0.2831, 0.8182, 0.0526], ["C", "2i", 0.3053, 0.9286, 0.8367], ["C", "2i", 0.3182, 0.7702, 0.9429], ["C", "2i", 0.3674, 0.8538, 0.7242], ["O", "2i", 0.1376, 0.2894, 0.1668], ["O", "2i", 0.163, 0.7546, 0.5199], ["O", "2i", 0.2118, 0.95, 0.2582], ["O", "2i", 0.2106, 0.4521, 0.3957], ["O", "2i", 0.3972, 0.6568, 0.7291], ["O", "2i", 0.3944, 0.985, 0.6314], ["N", "2i", 0.1903, 0.0962, 0.1665], ["N", "2i", 0.222, 0.3156, 0.7387], ["H", "2i", 0.0799, 0.535, 0.3407], ["H", "2i", 0.1628, 0.3678, 0.9557], ["H", "2i", 0.1914, 0.6388, 0.4785], ["H", "2i", 0.2659, 0.6922, 0.5892], ["H", "2i", 0.2468, 0.4468, 0.7506], ["H", "2i", 0.2988, 0.6935, 0.1345], ["H", "2i", 0.3004, 0.2579, 0.668], ["H", "2i", 0.3448, 0.435, 0.347], ["H", "2i", 0.3602, 0.6041, 0.9363]], "relaxed_in": "r²SCAN+rVV10", "starting_structure": "a measured one from the Crystallography Open Database"}, "ground_state": {"method": "r²SCAN+rVV10", "program": "dft", "energy_above_hull_meV_per_atom": 259, "magnetic_order": "none"}, "notes_on_the_results": {"notes": ["The electrons are so heavy that they may hop rather than move in bands, which the calculation assumes.", "The bands are r²SCAN's, corrected by a fit to HSE06's own levels at 37 k-points. Near the edges the fit misses a point that is left out of it by about 1 meV, on average.", "The bands have a gap of 2.17 eV, against a gap of 1.40 eV in r²SCAN with spin–orbit coupling.", "Within 0.3 eV of their bottom, the conduction bands have minima at the zone-boundary point k = (0, 0.5, 0.5) (one valley) and at the zone-boundary point k = (0.5, 0.5, 0) (one valley, 0.15 eV higher). Here k is in the reciprocal axes of the conventional cell. Valleys with a barrier of under 15 meV between them count as one. Where two bands cross, the interpolation can make the crossing look like a valley.", "The sums count the calculated bands' states within 1.2 eV of the band edges, with BoltzTraP2's limit on the Fermi function's argument (fd._FD_XMAX) set to 60. For the second set, our script finds the mean squared velocity at each energy in bins of 0.005 meV, on up to eight randomly shifted k-meshes.", "BoltzTraP2 interpolated the bands from 333 k-points that symmetry leaves distinct, and misses further points near the edges by about 1 meV. The crystal's lattice planes lie up to 11.2 Å apart, so each k-point near a band edge was put on a line of 12 across the zone, at right angles to those planes. As a check, the sums were repeated with lines of half as many, and with a Fourier series that is smoother from one line to the next, each time with other random shifts. That changes the given tables of Seebeck coefficients and conductivities by 3% or less, with a coefficient's size taken as at least 86 μV/K and at most 500. The values along an axis are null wherever it conducts under 2% as well as the best, since the fit's errors of a few meV can exceed the bands' own dispersion along it.", "The values without an axis are for grains of all orientations side by side. In so low a symmetry the axes are the conductivity's principal ones, which are found anew at each doping and temperature. It can conduct under 5% as well along the third as it does at best, so the coefficient there is of little use.", "The highest power factor is sought among the dopings of 10¹⁷ to 10²¹ per cm³ that give the coefficient the carriers' own sign, and leave the Fermi level within 0.5 eV of the gap. At 600 and 900 K it is still rising at one of those limits.", "The remaining notes are on the crystal's structure and ground state.", "Its volume ends 5% smaller than in the measured structure from which it began. The calculation leaves out thermal and zero-point expansion."]}, "run_times": {"this_property": ["r²SCAN single point, 2 runs (50 atoms): 9 s (24 k-points) and 18 s (90 k-points) on 16 vCPUs (AMD EPYC).", "r²SCAN single point with band energies, 2 runs (50 atoms, 24 k-points): 14 s (bands at 45 k-points) and 33 s (bands at 114 k-points) on 16 vCPUs (AMD EPYC).", "r²SCAN+SOC single point with band energies, 5 runs (50 atoms, 24 k-points): from 29 s (bands at 49 k-points) to 74 s (bands at 46 k-points) on 16 vCPUs, summing to 4.5 min.", "Gaussian-process model of a hybrid's correction to the bands, 3 runs: 1 s each on 4 vCPUs (Intel Xeon), summing to 3 s.", "HSE06+SOC single point with band energies, 4 runs (50 atoms, 12 k-points, light settings): from 83 s to 2.7 min (both of those: bands at 9 k-points) on 32 vCPUs, summing to 7.5 min.", "r²SCAN+SOC single point with band energies, 3 runs (50 atoms, 24 k-points): from 2.1 min (bands at 69 k-points) to 7.8 min (bands at 70 k-points) on 16 vCPUs (Intel Xeon), summing to 12 min.", "BoltzTraP2, band interpolation and Boltzmann transport, 3 runs (50 atoms, 4 bands): from 5 s (168 irreducible k-points) to 6 s (333 irreducible k-points) on 4 vCPUs (AMD EPYC), summing to 17 s.", "BoltzTraP2, band interpolation and search for valleys (50 atoms, 4 bands, 130 irreducible k-points): 2 s on 4 vCPUs (AMD EPYC).", "Together these used 8.8 vCPU-hours."]}}